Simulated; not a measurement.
{"formula": "BaCo2(PO4)2", "space_group": "P-3", "property": "band gap", "method": {"name": "HSE06, without phonons or spin–orbit coupling", "program": "dft", "known_error": "In our tests on 44 magnetic insulators of 3d metals, HSE06 missed the measured gap, mostly an edge of absorption, by 0.7 eV on average, and was usually too wide."}, "notes": ["Excitations within a partly filled d shell can absorb light far below this gap.", "The remaining notes are on the crystal's structure and ground state.", "A real form can lie above another if it is made at high pressure or temperature. DFT can also misrank two forms, as r²SCAN puts rutile above anatase, and hcp Co above bcc.", "r²SCAN+U can choose the wrong magnetic order, or give one to a crystal that really has none."], "caution": "The crystal's structure or ground state is in some doubt; see the notes after the results.", "values": {"band_gap_eV": 5.08, "gap_type": "indirect", "valence_top_at": "M", "conduction_bottom_at": "Γ", "least_direct_gap_eV": 5.14, "least_direct_gap_at": "Γ", "sizes_of_the_largest_moments_within_atomic_spheres_μB": {"Co": 2.51}}, "structure": {"cell": {"a": 5.341, "c": 8.11}, "sites": [["Ba", "1a", 0, 0, 0], ["Co", "2d", "1/3", "2/3", 0.3083], ["P", "2d", "1/3", "2/3", 0.7287], ["O", "2d", "1/3", "2/3", 0.5432], ["O", "6g", 0.0381, 0.4302, 0.7979]], "relaxed_in": "r²SCAN+U (U = 2.3 eV on Co)", "starting_structure": "a calculated one from the Materials Project"}, "ground_state": {"method": "r²SCAN+U", "program": "dft", "energy_above_hull_meV_per_atom": 24, "band_gap_eV": 4.01, "magnetic_order": "antiferromagnetic"}, "notes_on_the_results": {"notes": ["The remaining notes are on the crystal's structure and ground state.", "The crystal lies 24 meV per atom above another structure of this formula, a measured one (COD 2007824) in space group R-3."]}, "run_times": {"this_property": ["HSE06 single point (13 atoms, 24 k-points, spin-polarised): 26 s on 16 vCPUs (AMD EPYC)."]}}